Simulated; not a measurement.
{"formula": "Mn2NbSe6", "space_group": "C2/m", "property": "band gap", "method": {"name": "HSE06, without phonons or spin–orbit coupling", "program": "dft", "known_error": "In our tests HSE06 and r²SCAN disagreed on which magnets are half-metals, as on Co₂MnSi and Co₂FeSi, and we have no test of one spin's gap against measurement."}, "notes": ["HSE06 exaggerates a metal's splitting of the spins, and can make a half-metal of one that really has no such gap, or no moments.", "The calculation keeps the crystal's symmetry, so it could miss a gap that needs orbitals or charges to order, or atoms to pair.", "Spin–orbit coupling, which is left out, can open a gap in a partly filled 4d or 5d shell.", "The remaining notes are on the crystal's structure and ground state.", "Without a U, r²SCAN+rVV10 can turn an insulating sulfide or selenide with moments into a metal, as r²SCAN did GaV₄S₈ in our tests, though most such metals had no gap in HSE06 either.", "r²SCAN+rVV10 can give a metal moments that are too large, or that the real one lacks, and can choose the wrong order."], "values": {"band_gap_eV": 0.0, "gap_of_one_spin_eV": 0.45}, "structure": {"cell": {"a": 13.425, "b": 3.561, "c": 8.561, "beta": 106.36}, "sites": [["Mn", "4i", 0.3322, 0, 0.6672], ["Nb", "2a", 0, 0, 0], ["Se", "4i", 0.1448, 0, 0.5235], ["Se", "4i", 0.1967, 0, 0.1415], ["Se", "4i", 0.4735, 0, 0.2061]], "relaxed_in": "r²SCAN+rVV10", "starting_structure": "a calculated one from the Alexandria database"}, "ground_state": {"method": "r²SCAN+rVV10", "program": "dft", "energy_above_hull_meV_per_atom": 43, "band_gap_eV": 0.0, "magnetic_order": "ferromagnetic"}, "notes_on_the_results": {"notes": ["It is a half-metal in HSE06: the minority spin has a gap of 0.45 eV, with the Fermi level about 0.3 eV above the gap's lower edge.", "In r²SCAN+rVV10 it isn't a half-metal."]}, "run_times": {"this_property": ["HSE06 single point with band energies, 2 runs (9 atoms, 96 k-points, bands at 10 k-points, spin-polarised): 2.4 to 3.9 h each on 16 vCPUs (AMD EPYC).", "PBEsol+U single point, 6 runs (9 atoms, 16 k-points, spin-polarised): 9 to 15 s each on 4 vCPUs (AMD EPYC), summing to 68 s.", "PBEsol+U search for the lowest filling of the orbitals (9 atoms, 16 k-points, spin-polarised, light settings): 59 s on 4 vCPUs (AMD EPYC).", "Together these used 101 vCPU-hours."]}}